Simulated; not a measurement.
{"formula": "Y2MoO4(SeO3)2", "space_group": "P-1", "property": "refractive index and optical absorption", "method": {"name": "r²SCAN by independent particles, moved to HSE06's gap, without excitons, local fields, phonons or spin–orbit coupling", "program": "dft", "known_error": "In our tests on 54 crystals with direct gaps over 1.2 eV, it missed the refractive index measured below the gap by 3% on average, while Abbe numbers were about a quarter too high, and absorption near the edge was often only half the measured."}, "notes": ["The onsets share the error of HSE06's gap. In our tests on 35 oxides of early transition metals to which it gave over 4 eV, HSE06's gap was always wider than the measured one, mostly an edge of absorption, by 1.0 eV on average.", "The remaining notes are on the crystal's structure and ground state.", "In a wide-gap oxide of Ti, V, Nb, Ta, Mo or W, the gap in r²SCAN is typically 0 to 15% below the measured edge of absorption, by our tests."], "structure": {"cell": {"a": 5.29, "b": 6.729, "c": 12.158, "alpha": 86.07, "beta": 83.93, "gamma": 69.92}, "sites": [["Y", "2i", 0.0881, 0.3871, 0.3525], ["Y", "2i", 0.167, 0.1962, 0.0474], ["Mo", "2i", 0.3647, 0.7759, 0.4369], ["Se", "2i", 0.2578, 0.9229, 0.7743], ["Se", "2i", 0.4, 0.6044, 0.1319], ["O", "2i", 0.1145, 0.727, 0.7803], ["O", "2i", 0.1298, 0.9965, 0.9053], ["O", "2i", 0.1442, 0.622, 0.4717], ["O", "2i", 0.1699, 0.0298, 0.391], ["O", "2i", 0.177, 0.5601, 0.0463], ["O", "2i", 0.1881, 0.6681, 0.2482], ["O", "2i", 0.3442, 0.3442, 0.6519], ["O", "2i", 0.4124, 0.2198, 0.2014], ["O", "2i", 0.4441, 0.8381, 0.0793], ["O", "2i", 0.4834, 0.7855, 0.5657]], "relaxed_in": "r²SCAN", "starting_structure": "a guess, made by putting other elements into another crystal's structure, and relaxing or resizing it with learned potentials"}, "values": {"refractive_index_at_long_wavelengths": 2.0, "electronic_permittivity": 4.02, "refractive_index_at_589_nm": 2.05, "refractive_index_at_589_nm_by_polarisation": {"at 48° from b": 2.02, "at 43° from b": 2.05, "at 44° from c": 2.07}, "birefringence_at_long_wavelengths": 0.057, "birefringence_at_589_nm": 0.058, "abbe_number": 32, "onset_of_direct_absorption_at_1_per_μm_eV": 4.57, "onset_above_band_gap_eV": 0.15, "onset_of_direct_absorption_at_10_per_μm_eV": 5.2, "direct_absorption_at_589_nm_per_μm": 0, "efficiency_of_an_ideal_solar_cell_0.5_μm_thick_by_direct_absorption_percent": 0.0}, "ground_state": {"method": "r²SCAN", "program": "dft", "energy_above_hull_meV_per_atom": 0, "magnetic_order": "none"}, "notes_on_the_results": {"notes": ["Every transition is moved up by 0.96 eV, which makes the least direct gap 4.46 eV, as in HSE06. The band gap in HSE06 is 4.42 eV, and without phonons nothing is absorbed between the two.", "The transition across r²SCAN's least direct gap, at Γ, is forbidden or nearly so: its Kane energy 2|p|²/m is under 0.01 eV. The first transition at that point whose mean Kane energy is 1 eV or more lies 1.54 eV higher.", "Some polarisation reaches 1 per μm at 4.51 eV, and each has done so by 4.78 eV. But they don't all reach it at once until 5.08 eV.", "Up to 11 eV, the mean ε₂, smoothed by 0.1 eV, has a peak of 5.3 at 9.1 eV."]}, "run_times": {"this_property": ["HSE06 single point with band energies (30 atoms, 18 k-points, bands at 10 k-points): 36 s on 16 vCPUs (AMD EPYC).", "r²SCAN single point with independent-particle optics (30 atoms, 50 k-points, 246 bands, k·p interpolation between the k-points): 55 s on 16 vCPUs (AMD EPYC).", "r²SCAN single point with independent-particle optics (30 atoms, 50 k-points, 1 k-point for the optics, 81 empty bands): 25 s on 16 vCPUs (AMD EPYC).", "Together these used 31 vCPU-minutes."]}}